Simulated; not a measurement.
{"what": "Modifying a surface, as before an etch: added HBr, on bare amorphous InGaZnO₄", "coverage": "2 HBr molecules in the cell, which is 1.7 per nm²", "series": "The coverage changes, through 1, 2, 4, 7, 9 and 14 in the cell.", "method": "Plane-wave PAW DFT in our DFT code, with a smooth cutoff centred on 570 eV, a Γ-centred 2×2 mesh, a dipole correction, and Gaussian smearing of 0.02 eV, extrapolated to zero. Slabs and gases were relaxed in r²SCAN+rVV10. RPBE, rev-vdW-DF2 and HSE06 are single points on the r²SCAN+rVV10 structures and lattice, and of those only rev-vdW-DF2 has dispersion. The cell keeps the untreated lattice, so a modified layer can be strained. Energies have no zero-point, thermal or spin–orbit terms, and none is a barrier. Each slab's energy had a search for lower electronic states, spin-polarised ones included (a lighter one in HSE06). Each gas is the lowest of a few shapes, in each functional's own lowest spin, which needn't be the measured ground state.", "starting_surface": "Ga₁₂In₁₂Zn₁₂H₆O₅₁, over 116.4 Å². The slab was cut from a glass that the learned potential PET-MAD-S 1.6 quenched from the melt, and that r²SCAN+rVV10 relaxed to zero stress. Its lower part is held, and carries three split water molecules. That potential placed the water, and annealed the slab, and r²SCAN+rVV10 then chose among several forms. This is one patch of 1.2 nm² of one glass, whose sites differ from each other and from other patches'.", "search": "Basin hopping with short anneals, on the learned potentials PET-MAD-XS and PET-MAD-S (1.6), which have no spin, tried 4,067 structures, with the added atoms on the surface, in its bonds and beneath it. From the lowest, 400 more were tried on another learned potential. The lowest structures with other added elements were also tried here, first on a learned potential. The surface's own atoms could move, but none was added or lost. A structure didn't count if a molecule had come off (but for a hydride that hydrogen bonds hold), if two like added atoms had bonded, if one lay among the held atoms, or if it stood over 6 Å above the starting top. DFT calculated 20 of them and relaxed 19, with PET-MAD-S choosing the optimiser's steps. The lowest in this cell needn't be the real surface's form, nor one that it can reach.", "known_errors": "This surface's values haven't been checked against measurements. On elemental metals, r²SCAN+rVV10 overbound 14 measured adatoms by a mean 12% of their bonds (0.41 eV), and RPBE erred by 5%. Against nine measured enthalpies of reactions among main-group gases, the bare electronic energies were off by a mean 2% (0.16 eV) in r²SCAN+rVV10, 8% in RPBE, 5% in rev-vdW-DF2 and 2% in HSE06. Against four of tungsten's fluorides, which also lack spin–orbit coupling, r²SCAN+rVV10 overbound by a mean 7% (0.9 eV). Removal energies haven't been checked against measurements, and aren't etch rates. They can jump by several eV between coverages, with how well the hole heals. Of about 1,600 whose remaining atoms another calculation also reached, a fifth were over 10% lower with the rest in its lowest known form. RPBE's removal energies can be far below the others'. In one test each on Si, TiN and HfO₂, relaxing the slabs in RPBE at its own volume raised them by 1, 5 and 19% (up to 0.65 eV), which closed under a fifth of that difference. A second search, twice as hard and from another seed, ended over 0.05 eV a cell above or below the first in 3 of 78 plain overlayers, and in 33 of 76 rebuilt layers. Those 33 differed by a median 3% of the mean reaction energy (0.04 eV), and four by over 10%. On the same structures and one k-point, VASP differed from our DFT code by a mean 0.7% in both 173 reaction energies (0.01 eV) and 100 removal energies (0.03 eV). Lower structures can still have been missed. A rebuilt layer's shift of levels depends on the structure that its search ended in, which all the methods share. In 76 such layers a second search moved it by a mean 22% (0.24 eV) in r²SCAN+rVV10, and by up to 2 eV, with a change of sign. It moved 78 plain overlayers' shifts by a mean 4%, and seven of those by 0.05 to 0.5 eV.", "lowest_structure_in_r²SCAN+rVV10": "Back bonds broken in the cell: 1. Added atoms that lie beneath a neighbour, other than H on N, O or a halogen: 0. Still whole: 0 of the 2 HBr.", "reaction_energies_eV (negative is downhill)": [{"reaction": "HBr(g) → HBr(surface, split or whole)", "mean_from_the_starting_surface": {"r²SCAN+rVV10": -2.59, "RPBE": -1.84, "rev-vdW-DF2": -2.27, "HSE06": -2.36}, "methods_on_its_sign": "they agree", "mean_from_1_to_2_in_the_cell": {"r²SCAN+rVV10": -2.34, "RPBE": -1.68, "rev-vdW-DF2": -2.05, "HSE06": -2.16}}], "taking_off_an_atom": {"about": "The energy to take one atom of the surface into the gas, alone or with ligands from within 5 Å. PET-MAD-S ranked up to 12 unlike atoms that have enough within that reach, mostly with only their own and the nearest others, and DFT relaxed what the easiest of those left behind. That had no further search, so each value is an upper bound on its reaction's energy in this cell. A lone atom was taken from a modified site. Bonds and moves are net changes, since a like atom can drop into the hole. Only these products were tried.", "from_this_surface": [{"leaves_as": "ZnBr₂(g)", "its_unpaired_electrons_in_r²SCAN+rVV10": 0, "energy_eV": {"r²SCAN+rVV10": 3.58, "RPBE": 1.82, "rev-vdW-DF2": 2.97, "HSE06": 2.75}, "methods_on_the_sign": "they agree", "bonds_cut": {"Zn–O": 3, "Zn–Br": 1, "Ga–Br": 1}, "net_bonds_gained_by_the_rest": {"Ga–O": 1}, "its_ligands": "It had 1 of its 2 ligands, and took 1 from other atoms.", "atoms_tried": 2, "largest_move_of_the_rest_Å": 1.82}, {"leaves_as": "H₂O(g)", "its_unpaired_electrons_in_r²SCAN+rVV10": 0, "energy_eV": {"r²SCAN+rVV10": 2.38, "RPBE": 1.57, "rev-vdW-DF2": 2.07, "HSE06": 2.12}, "methods_on_the_sign": "they agree", "bonds_cut": {"Ga–O": 1, "O–H": 1}, "its_ligands": "It had 1 of its 2 ligands, and took 1 from other atoms.", "atoms_tried": 4, "largest_move_of_the_rest_Å": 0.66, "with_the_rest_in_its_lowest_known_form": {"about": "Another calculation reached a lower structure of the remaining atoms, as the surface with O replaced by 2 Br (1 in the cell). Getting there from this one may take several hops, which weren't calculated.", "energy_eV": {"r²SCAN+rVV10": 1.73, "RPBE": 1.1, "rev-vdW-DF2": 1.47, "HSE06": 1.54}}}]}, "the_modified_layer": {"about": "All in r²SCAN+rVV10, as means over each group. For the surface's own atoms, two numbers are the values before and after the modification. Bonds are judged by distance. A back bond joins two of the starting surface's atoms, other than H and terminal groups, and counts as broken once it's 25% longer or another atom has gone into it. ICOHP (more negative for a stronger covalent bond, and not a bond energy) and the bond order ICOBI come from our DFT code's own, still provisional projection, and compare only between bonds of the same elements. Bader's charges are left out where their basins are in doubt. Löwdin's depend on the projection, and show only trends.", "added_atoms": [{"atoms": "1 Br, bonded to 2 Zn", "height_over_those_Å": 1.83, "Bader_charge_e": -0.56, "Löwdin_charge_e": -0.53, "Br–Zn": {"length_Å": 2.479, "range_Å": [2.42, 2.54], "ICOHP_eV": -1.63, "ICOBI": 0.27}}, {"atoms": "1 Br, bonded to 1 Ga", "height_over_those_Å": 1.99, "Bader_charge_e": -0.53, "Löwdin_charge_e": -0.19, "Br–Ga": {"length_Å": 2.288, "ICOHP_eV": -6.8, "ICOBI": 0.94}}, {"atoms": "2 H, bonded to 1 O", "height_over_those_Å": 0.02, "Bader_charge_e": 0.6, "Löwdin_charge_e": 0.41, "H–O": {"length_Å": 0.972, "ICOHP_eV": -9.2, "ICOBI": 0.77}}], "lowest_and_highest_added_atom_over_the_starting_top_Å": [-0.44, 0.66], "mean_distance_to_the_nearest_like_added_atom_Å": {"Br": 4.68, "H": 5.48}, "the_surface's_atoms": [{"atoms": "1 Ga, bonded to 1 Br of the added atoms", "rise_Å": -0.08, "Bader_charge_e": [1.89, 1.78], "change_of_Löwdin_charge_e": -0.22, "back_bonds_an_atom": {"before": 4.0, "kept": 3.0, "broken": 1.0}, "kept_back_bonds": {"to": "O", "length_Å": [1.881, 1.851], "ICOHP_eV": [-5.54, -5.89], "ICOBI": [0.596, 0.634]}}, {"atoms": "2 O, bonded to 1 H of the added atoms", "rise_Å": 0.27, "Bader_charge_e": [-1.2, -1.23], "change_of_Löwdin_charge_e": 0.04, "back_bonds_an_atom": {"before": 2.0, "kept": 1.5, "broken": 0.5}, "kept_back_bonds": {"to": "Ga, In", "length_Å": [1.864, 1.93], "ICOHP_eV": [-6.54, -5.47], "ICOBI": [0.806, 0.628]}}, {"atoms": "2 Zn, bonded to 1 Br of the added atoms", "rise_Å": 0.39, "Bader_charge_e": [1.28, 1.27], "change_of_Löwdin_charge_e": -0.02, "back_bonds_an_atom": {"before": 3.0, "kept": 3.0}, "kept_back_bonds": {"to": "O", "length_Å": [1.903, 1.964], "ICOHP_eV": [-2.17, -1.77], "ICOBI": [0.298, 0.229]}}], "broken_back_bonds_in_the_cell": 1}, "levels_eV": {"about": "The edges are the highest filled and lowest empty levels on the mesh, from the vacuum over the top face. The whole slab's are often states of its untreated back, so the upper half's take only levels with a third or more of their weight above about the starting slab's middle, and can jump by 1 eV or more as a level crosses that share. They are a thin slab's, which may be surface states, and aren't the bulk's ionisation energy or electron affinity.", "edges": {"r²SCAN+rVV10": {"before": {"whole_slab": [-7.22, -5.3], "upper_half": [-7.22, -5.3]}, "after": {"whole_slab": [-7.15, -5.4], "upper_half": [-7.15, -5.4]}}, "HSE06": {"before": {"whole_slab": [-8.01, -4.99], "upper_half": [-8.01, -4.99]}, "after": {"whole_slab": [-7.99, -5.12], "upper_half": [-7.99, -5.12]}}}, "rise_of_the_vacuum_level_over_the_held_atoms'_potential": {"r²SCAN+rVV10": 0.14, "RPBE": 0.17, "rev-vdW-DF2": 0.11, "HSE06": 0.16}}, "other_structures": {"others_that_r²SCAN+rVV10_relaxed_to_within_0.01_to_0.2_eV_a_cell": 6, "some_with_other_sites_or_bonds (which needn't be the next lowest)": [{"r²SCAN+rVV10_energy_above_this_one_eV_a_cell": 0.07, "added_atoms": "2 H bonded to 1 O; 1 Br bonded to 1 Ga; 1 Br bonded to 2 Zn. Broken bonds of the surface's own: 0."}]}, "structure": {"about": "Relaxed in r²SCAN+rVV10, in Cartesian Å, and without its 65 deepest atoms.", "cell": [[10.829, 0.0, 0.0], [0.318, 10.751, 0.0], [0.0, 0.0, 31.0]], "added": ["H 7.06 7.14 14.02", "Br 10.27 9.93 13.84", "Br 5.65 9.28 13.45", "H 10.48 3.00 12.92"], "others": ["O 7.67 6.42 13.81", "O 0.34 3.68 13.09", "O 10.47 6.79 12.45", "O 3.91 3.47 12.43", "Ga 8.57 6.67 12.30", "Zn 0.64 8.37 12.25", "In 2.05 2.99 12.04", "Ga 10.79 5.11 11.88", "Zn 9.11 0.13 11.78", "O 2.44 8.69 11.71", "O 8.96 4.94 11.58", "Ga 6.78 9.19 11.46", "O 9.47 2.02 11.46", "O 7.97 7.82 11.03", "O 7.66 10.72 11.00", "O 1.34 1.44 10.99", "Ga 8.29 3.36 10.99", "Zn 1.83 10.32 10.97", "O 6.55 2.92 10.94", "Ga 4.75 3.35 10.85", "O 10.68 9.61 10.80", "O 1.33 4.64 10.76", "Zn 3.83 8.46 10.44", "O 5.70 8.57 10.07", "O 4.34 1.75 9.91", "In 6.41 1.24 9.61", "In 10.63 1.99 9.60", "O 4.32 4.63 9.60"]}, "run_times": ["r²SCAN+rVV10 relaxation of the starting surface in our DFT code, with other functionals' single points (93 atoms): 1,005 s on 16 vCPUs (Intel Xeon).", "r²SCAN+rVV10 relaxations of a gas in our DFT code, with other functionals' single points, 3 runs (2 to 3 atoms): 320 to 800 s each on 8 vCPUs (AMD EPYC).", "relaxations with the treatment undone, on the learned potential PET-MAD-S (1.6): 45 s on 16 vCPUs (AMD EPYC 9755).", "HSE06 single points in our DFT code, from r²SCAN+rVV10's states (93 atoms): 36 s on one H200.", "basin hopping on the learned potentials PET-MAD-XS and PET-MAD-S (1.6), 2 runs (97 atoms): 693 to 808 s each on 16 vCPUs (AMD EPYC).", "random changes to structures, with no calculation, 2 runs: 6 to 7 s each on 4 vCPUs (AMD EPYC).", "relaxations with a learned potential, and not DFT, 3 runs (97 atoms): 2 to 24 s each on one shared H100.", "r²SCAN+rVV10 relaxations of a coverage's candidates in our DFT code, with other functionals' single points (97 atoms): 8,297 s on 16 vCPUs (Intel Xeon).", "r²SCAN+rVV10 relaxations of the surfaces that products leave behind, in our DFT code, with other functionals' single points (94 atoms): 1,301 s on 16 vCPUs (Intel Xeon).", "HSE06 single points in our DFT code, from r²SCAN+rVV10's states (94 atoms): 3,522 s on 32 vCPUs (AMD EPYC 9755)."]}